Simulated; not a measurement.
{"series": "BI* → B* + I*, on the clean faces of conductors", "what_changes": "the face", "about": "These values are gathered from the members' own records, and the series may have further members that aren't given here. A pair of members is compared in the methods that have both. The methods disagree on it if two put it in opposite orders, each by more than any stated margin, and it's otherwise too close to tell if one is within that margin. Signs are counted likewise. A percentage is null where the mean size is within the margin. Agreement between methods doesn't show that they're right.", "quantities": [{"quantity": "the reaction's energy, in eV", "methods_and_checks": ["Plane-wave PAW DFT. rev-vdW-DF2 made the structures and vibrations, from starts that learned potentials proposed, and r²SCAN+rVV10, optB88-vdW and RPBE are single points on those structures. optB88-vdW is close kin to rev-vdW-DF2, so their agreement shows little, and RPBE has no dispersion, so it binds large fragments too weakly. A star marks what is adsorbed. Each fragment is alone in its cell on a clean face, where a film that grows is crowded and rough. Energies are electronic, with no zero-point energy unless they say so. Against 9 binding energies of H, O and small molecules on Ru, Rh and Ir, derived from measurements, the mean absolute error was 0.33 eV (29% of the mean size) in rev-vdW-DF2, 0.49 (43%) in r²SCAN+rVV10, 0.33 (29%) in optB88-vdW and 0.29 (25%) in RPBE. In rev-vdW-DF2, all of them were too strong. RPBE's error is mostly that of NH₃ and two alkanes, which it binds too weakly or not at all. In rev-vdW-DF2, 7 differences between them of over 0.2 eV (0.61 on average) were 25% off, and 100% had the right sign. So rev-vdW-DF2 missed our pass mark (0.2 eV and 25%, with differences under 50% off and 85% right in sign). Trends between faces are barely tested. No measured case had a halogen, a precursor or a large ligand, or was on Mo or a compound."], "members": [{"member": "Cu(111)", "rev-vdW-DF2": 0.31, "r²SCAN+rVV10": 0.03, "optB88-vdW": 0.36, "RPBE": 0.63}, {"member": "Mo(110)", "rev-vdW-DF2": -0.98, "r²SCAN+rVV10": -1.1, "optB88-vdW": -0.96, "RPBE": -0.85}, {"member": "Mo(321)", "rev-vdW-DF2": -1.52, "r²SCAN+rVV10": -1.68, "optB88-vdW": -1.48, "RPBE": -1.42}], "agreement": {"margin": 0.05, "all methods but RPBE": {"on_each_member's_sign": {"agree": 2, "disagree": 0, "too_close_to_tell": 1}, "on_each_pair's_order": {"agree": 3, "disagree": 0}}, "all methods": {"on_each_member's_sign": {"agree": 2, "disagree": 0, "too_close_to_tell": 1}, "on_each_pair's_order": {"agree": 3, "disagree": 0}}, "r²SCAN+rVV10 against rev-vdW-DF2": {"on_each_member's_sign": {"agree": 2, "disagree": 0, "too_close_to_tell": 1}, "on_each_pair's_order": {"agree": 3, "disagree": 0}, "mean_difference": -0.187, "mean_absolute_difference_as_percent_of_the_mean_size": 19.9, "mean_absolute_difference_in_changes_between_members_as_percent_of_their_mean_size": 8.7}, "optB88-vdW against rev-vdW-DF2": {"on_each_member's_sign": {"agree": 3, "disagree": 0}, "on_each_pair's_order": {"agree": 3, "disagree": 0}, "mean_difference": 0.0367, "mean_absolute_difference_as_percent_of_the_mean_size": 3.9, "mean_absolute_difference_in_changes_between_members_as_percent_of_their_mean_size": 1.6}, "RPBE against rev-vdW-DF2": {"on_each_member's_sign": {"agree": 3, "disagree": 0}, "on_each_pair's_order": {"agree": 3, "disagree": 0}, "mean_difference": 0.183, "mean_absolute_difference_as_percent_of_the_mean_size": 19.6, "mean_absolute_difference_in_changes_between_members_as_percent_of_their_mean_size": 12.0}}}, {"quantity": "the barrier, as the rise from the reactants to the highest of them, the top and the products, in eV", "methods_and_checks": ["Plane-wave PAW DFT. rev-vdW-DF2 made the structures and vibrations, from starts that learned potentials proposed, and r²SCAN+rVV10, optB88-vdW and RPBE are single points on those structures. optB88-vdW is close kin to rev-vdW-DF2, so their agreement shows little, and RPBE has no dispersion, so it binds large fragments too weakly. A star marks what is adsorbed. Each fragment is alone in its cell on a clean face, where a film that grows is crowded and rough. Energies are electronic, with no zero-point energy unless they say so. Against 15 barriers of small molecules on Ru, Rh, Ir and NiAl, derived from measurements (three are those of functionals that match molecular beams, one of them RPBE), the mean absolute error was 0.41 eV (46% of the mean size) in rev-vdW-DF2, 0.50 (55%) in r²SCAN+rVV10, 0.35 (39%) in optB88-vdW and 0.16 (18%) in RPBE. On average rev-vdW-DF2 put the 7 from the gas 0.56 eV (77%) too low, the 5 splittings on the surface 0.29 eV (31%) too low and the 3 recombinations 0.28 eV (22%) too high. In rev-vdW-DF2, 29 differences between them of over 0.2 eV (0.87 on average) were 58% off, and 86% had the right sign. So rev-vdW-DF2 missed our pass mark (0.2 eV and 25%, with differences under 50% off and 85% right in sign). RPBE met it. Trends between faces are barely tested. No measured case had a halogen, a precursor or a large ligand, or was on Mo or a silicide."]}]}